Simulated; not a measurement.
{"formula": "Ag3IrF6", "space_group": "P2_1/c", "property": "Mössbauer parameters", "of": {"nucleus": "193Ir"}, "method": {"name": "r²SCAN", "program": "dft", "known_error": "These runs use's own PAW data, which differ from the ground state's."}, "notes": ["Spin–orbit coupling is left out, which can move the gradients at and beside Ir. In our tests it moved some heavy elements' by next to nothing, and Bi's in Bi₂Se₃ by over half.", "The remaining notes are on the crystal's structure and ground state.", "The ground state's two gaps alone don't show whether spin–orbit coupling has inverted the bands.", "r²SCAN puts Cu's and Ag's filled d levels too high, so such a compound's gap is typically 1 to 2 eV too narrow, and can close.", "With spin–orbit coupling a gap in r²SCAN is usually too narrow, unless the bands are inverted, so it needn't be nearer the real one than the gap without."], "values": {"sites": {"Ir": {"isomer_shift_mm_per_s": -3.13, "quadrupole_splitting_mm_per_s": 0.48, "Vzz_1e21_V_per_m2": 3.05, "asymmetry": 0.3, "Vzz_axis": "at 31° to its shortest bond (to F)"}}}, "structure": {"cell": {"a": 5.814, "b": 6.18, "c": 9.292, "beta": 121.28}, "sites": [["Ag", "2a", 0, 0, 0], ["Ag", "4e", 0.2051, 0.0749, 0.7459], ["Ir", "2d", 0.5, 0, 0.5], ["F", "4e", 0.165, 0.1617, 0.4493], ["F", "4e", 0.2568, 0.7389, 0.4172], ["F", "4e", 0.4104, 0.062, 0.2634]], "relaxed_in": "r²SCAN", "starting_structure": "a calculated one from the Alexandria database"}, "ground_state": {"method": "r²SCAN", "program": "dft", "energy_above_hull_meV_per_atom": 13, "magnetic_order": "none"}, "notes_on_the_results": {"notes": ["The parameters are for atoms at rest. Velocities are for the γ ray of 73 keV. The splitting has the sign of eQVzz, for the ground level's tabulated quadrupole moment Q of +751 mb (Stone, IAEA, INDC(NDS)-0833, 2021).", "By Löwdin's projections in the DFT code, Ir's d orbitals hold 7.16 electrons, and dxy + dx²−y² − (dxz + dyz)/2 − dz² is +0.10, with z along the axis of Vzz. These counts move charge from anions to cations, so they compare only between sites with like neighbours, and to about 0.03 electron. A positive imbalance makes Vzz more positive, but uneven p orbitals, which aren't counted, often outweigh it.", "The isomer shift is against Ir metal, from the density at the nucleus by a straight line that is fitted to the measured shifts of 7 sites. So few sites make the known error itself unsure, and five of them are complex ions, which we calculated in salts of our own choice."]}, "run_times": {"this_property": ["r²SCAN single point with electric field gradients (20 atoms, 126 k-points): 78 s on 4 vCPUs (Intel Xeon).", "r²SCAN single point (20 atoms, 126 k-points): 10 s on 16 vCPUs (AMD EPYC).", "Together these used 7.9 vCPU-minutes."]}}